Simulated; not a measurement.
{"formula": "Ba2Nb2O7", "space_group": "C2/m", "property": "electronic permittivity and Born charges", "method": {"name": "HSE06 perturbation theory, with the ions held, on the structure from r²SCAN", "program": "dft", "known_error": "In our tests of HSE06 on 19 crystals without moments, the electronic permittivity was typically 2% from the measured one, and at worst 35% too low."}, "notes": ["The indices and the reflectance, at normal incidence, hold well below the gap and above the vibrations, and the polarisability is by Clausius and Mossotti's relation. A single permittivity is a mean over directions, and the single index and the reflectance follow from the mean electronic permittivity. The principal indices are listed lowest first, and the birefringence is their spread.", "Tensors have x along a and y in the plane of a and b, and a Born tensor is that of the atom at its site's listed position, with a row for each direction of the field. An element's sites are numbered in the structure's order.", "The structure's stability wasn't tested in HSE06.", "The remaining notes are on the crystal's structure and ground state.", "In a wide-gap oxide of Ti, V, Nb, Ta, Mo or W, the gap in r²SCAN is typically 0 to 15% below the measured edge of absorption, by our tests."], "caution": "The crystal's structure or ground state is in some doubt; see the notes after the results.", "structure": {"cell": {"a": 8, "b": 10.5, "c": 5.454, "beta": 101.44}, "sites": [["Ba", "4g", 0, 0.3024, 0], ["Nb", "4i", 0.2239, 0, 0.4161], ["O", "2c", 0, 0, 0.5], ["O", "4i", 0.3845, 0, 0.7057], ["O", "8j", 0.2411, 0.1432, 0.2315]], "relaxed_in": "r²SCAN", "starting_structure": "a calculated one from the Alexandria database"}, "values": {"electronic_permittivity": 2.98, "refractive_index": 1.73, "principal_refractive_indices": [1.716, 1.721, 1.742], "birefringence": 0.026, "reflectance_below_the_gap": 0.071, "electronic_polarisability_Å3_per_formula_unit": 21.3, "electronic_permittivity_tensor": [[3.01, 0, 0.04], [0, 2.96, 0], [0.04, 0, 2.97]], "born_charges_e": [{"site": "Ba", "mean": 2.84, "tensor": [[2.8, 0, 0.11], [0, 2.92, 0], [0.07, 0, 2.78]]}, {"site": "Nb", "mean": 4.37, "tensor": [[4.76, 0, -0.02], [0, 4.1, 0], [0.02, 0, 4.26]]}, {"site": "O1", "mean": -2.27, "tensor": [[-5.13, 0, 1.08], [0, -0.72, 0], [1.09, 0, -0.97]]}, {"site": "O2", "mean": -2.05, "tensor": [[-1.84, 0, -1.21], [0, -1.31, 0], [-1.15, 0, -3.01]]}, {"site": "O3", "mean": -2.01, "tensor": [[-1.58, -0.2, 0.29], [-0.13, -2.68, 1.3], [0.26, 1.34, -1.77]]}]}, "ground_state": {"method": "r²SCAN", "program": "dft", "energy_above_hull_meV_per_atom": 105, "magnetic_order": "none"}, "notes_on_the_results": {"notes": ["The remaining notes are on the crystal's structure and ground state.", "Another structure of this formula, one built by analogy with a form of Sr₂Nb₂O₇, in space group Cmc2_1, lies 95 meV per atom below the crystal."]}, "run_times": {"this_property": ["HSE06 single point (11 atoms, 12 k-points): 7 s on 16 vCPUs (AMD EPYC).", "HSE06 DFPT permittivity and Born charges with their ground state (11 atoms, 12 k-points, further k-points of its own for the field's response): 24 s on 16 vCPUs (AMD EPYC).", "Together these used 8.3 vCPU-minutes."]}}